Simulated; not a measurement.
{"formula": "VMnIr2", "space_group": "Pmm2", "property": "Mössbauer parameters", "of": {"nucleus": "193Ir"}, "method": {"name": "r²SCAN", "program": "dft", "known_error": "These runs use the DFT code's usual PAW data, as the ground state did."}, "notes": ["The hyperfine field rests on the calculated magnetic order, leaves out its orbital and dipolar parts, which can be as large, and isn't given as a value. It has hardly been tested at this nucleus, and may be several times off.", "Spin–orbit coupling is left out, which can move the gradients at and beside Ir. In our tests it moved some heavy elements' by next to nothing, and Bi's in Bi₂Se₃ by over half.", "The gradients are those of the magnetic state, whose order, uneven filling of the orbitals or slight distortion can give a site a gradient or an asymmetry that the structure's symmetry forbids.", "The remaining notes are on the crystal's structure and ground state.", "r²SCAN can give a metal moments that are too large, or that the real one lacks, and can choose the wrong order."], "values": {"sites": {"Ir1": {"isomer_shift_mm_per_s": 1.08, "quadrupole_splitting_mm_per_s": -1.71, "Vzz_1e21_V_per_m2": -10.9, "asymmetry": 0.31, "Vzz_axis": "along a (towards a neighbouring Ir)", "contact_hyperfine_field_T": null}, "Ir2": {"isomer_shift_mm_per_s": 0.94, "quadrupole_splitting_mm_per_s": 1.68, "Vzz_1e21_V_per_m2": 10.8, "asymmetry": 0.17, "Vzz_axis": "along c", "contact_hyperfine_field_T": null}}, "mean_isomer_shift_mm_per_s": 1.01}, "structure": {"cell": {"a": 2.737, "b": 4.335, "c": 4.58}, "sites": [["V", "1a", 0, 0, 0], ["Mn", "1b", 0, 0.5, 0.3617], ["Ir", "1c", 0.5, 0, 0.4839], ["Ir", "1d", 0.5, 0.5, 0.8602]], "relaxed_in": "r²SCAN", "starting_structure": "a calculated one from the Open Quantum Materials Database"}, "ground_state": {"method": "r²SCAN", "program": "dft", "energy_above_hull_meV_per_atom": 70, "magnetic_order": "antiferromagnetic"}, "notes_on_the_results": {"notes": ["The parameters are for atoms at rest. Velocities are for the γ ray of 73 keV. The splitting has the sign of eQVzz, for the ground level's tabulated quadrupole moment Q of +751 mb (Stone, IAEA, INDC(NDS)-0833, 2021). A site's number counts its element's sites in the structure's order.", "At Ir1 the calculation gives a contact hyperfine field of zero.", "At Ir2 the calculation gives a contact hyperfine field of zero.", "By Löwdin's projections in the DFT code, Ir1's d orbitals hold 8.00 electrons, and dxy + dx²−y² − (dxz + dyz)/2 − dz² is +0.03, with z along the axis of Vzz; Ir2's d orbitals hold 8.00 electrons, and dxy + dx²−y² − (dxz + dyz)/2 − dz² is −0.06, with z along the axis of Vzz. These counts move charge from anions to cations, so they compare only between sites with like neighbours, and to about 0.03 electron. A positive imbalance makes Vzz more positive, but uneven p orbitals, which aren't counted, often outweigh it.", "The isomer shift is against Ir metal, from the density at the nucleus by a straight line that is fitted to the measured shifts of 7 sites. So few sites make the known error itself unsure, and five of them are complex ions, which we calculated in salts of our own choice."]}, "run_times": {"this_property": ["r²SCAN single point with electric field gradients (8 atoms, 16×16×16 k-mesh, spin-polarised): 4.0 min on 16 vCPUs (Intel Xeon).", "r²SCAN single point with electric field gradients on a coarser k-mesh as a check (8 atoms, 1,920 k-points, spin-polarised): 1.7 min on 16 vCPUs (Intel Xeon).", "r²SCAN single point (8 atoms, 2,048 k-points, spin-polarised): 69 s on 16 vCPUs (Intel Xeon).", "Together these used 1.8 vCPU-hours."]}}